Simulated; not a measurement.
{"formula": "BaBi2Se4", "space_group": "Cmcm", "property": "surface energy and band edges", "of": {"face": "(0 0 1)", "terminations": ["Se, with Bi at 0.66 Å beneath it as cut", "BaSe, with Se at 1.95 Å beneath it as cut"]}, "method": {"name": "r²SCAN+rVV10 on a slab, with HSE06 for the band edges that are marked so", "program": "dft", "known_error": "In our tests on ten faces, ionisation energies were on average 0.4 eV off in HSE06 and 0.8 in r²SCAN, and up to 1.1 and 1.7 too low (MgO), and seven faces' affinities 0.3 and 0.4 eV off on average, and up to 0.9 and 1.2; the surface energy is untested."}, "notes": ["The slab's two sides differ, so its energy and stress are their means, and any pair of numbers is in the order of the terminations.", "The slab is bare and stoichiometric. A learned potential (PET-OMat) chose its cut and starting positions, from which r²SCAN+rVV10 relaxed it, with its middle held. A reconstruction may have been missed.", "The remaining notes are on the crystal's structure and ground state.", "The ground state's two gaps alone don't show whether spin–orbit coupling has inverted the bands.", "Without spin–orbit coupling, the gap in r²SCAN+rVV10 of a compound of Pb, Bi or Po can be far wider than the real one, as it is in PbTe and Bi₂Te₃.", "With spin–orbit coupling a gap in r²SCAN+rVV10 is usually too narrow, unless the bands are inverted, so it needn't be nearer the real one than the gap without."], "caution": "Some of these results are doubtful; see the notes after them.", "structure": {"cell": {"a": 4.261, "b": 13.914, "c": 14.407}, "sites": [["Ba", "4c", 0, 0.1114, 0.25], ["Bi", "8f", 0, 0.3655, 0.0689], ["Se", "4a", 0, 0, 0], ["Se", "4c", 0, 0.4427, 0.25], ["Se", "8f", 0, 0.2687, 0.6146]], "relaxed_in": "r²SCAN+rVV10", "starting_structure": "a calculated one from the Alexandria database", "slab": {"atoms": 28, "thickness_A": 28.8, "surface_cell": {"a": 4.26, "b": 7.28, "gamma": 73.0}}}, "values": {"mean_surface_energy_J_per_m2": 0.42, "ionisation_energy_eV": [5.63, 4.69], "electron_affinity_eV": [4.75, 3.8], "ionisation_energy_hse06_eV": [5.78, 4.84], "electron_affinity_hse06_eV": [4.67, 3.74], "mean_tensile_surface_stress_averaged_over_directions_N_per_m": -0.3, "outer_atoms_move_out_from_slab_middle_A": [{"Se": 0.06}, {"Ba": -0.53, "Se": 0.13}]}, "ground_state": {"method": "r²SCAN+rVV10", "program": "dft", "energy_above_hull_meV_per_atom": 39, "magnetic_order": "none"}, "notes_on_the_results": {"notes": ["The cut breaks 6.7 Ba–Se (3.34 Å) and 3.4 Bi–Se (2.82 Å) bonds per nm², besides 3.4 Ba–Se (3.92 Å) contacts, for the two new faces together.", "The values leave out spin–orbit coupling, which takes the crystal's gap from 0.89 to 0.24 eV, and can move both band edges. If it inverts the bands, the real face may have states that cross the gap.", "The remaining notes are on the crystal's structure and ground state.", "The crystal lies 39 meV per atom above another structure of this formula, one built by analogy with a form of BaBi₂S₄, in space group P-6."]}, "run_times": {"this_property": ["The learned potential PET-OMat, first guess at the structure, which DFT may not use (14 atoms): 10 s on 4 vCPUs (AMD EPYC).", "The learned potential PET-OMat, screening and relaxations of candidate slabs, 3 runs (at most 128 atoms): from 77 s (1 face) to 8.6 min (13 faces) on 16 vCPUs, summing to 11 min.", "r²SCAN+rVV10 single point, 8 runs: from 28 s (14 atoms, 96 k-points) to 1.8 min (112 atoms, 6 k-points, cell with vacuum) on 16 vCPUs (AMD EPYC), summing to 7.1 min.", "r²SCAN+rVV10 single point (14 atoms, 16 k-points, cell with vacuum): 22 s on 4 vCPUs (AMD EPYC).", "r²SCAN+rVV10 single point, 5 runs: from 12 s (14 atoms, 84 k-points) to 2.3 min (28 atoms, 21 k-points, cell with vacuum) on 4 vCPUs, summing to 5.5 min.", "r²SCAN+rVV10 relaxation in a fixed cell, 2 runs (cell with vacuum, 5 steps): 76 s (28 atoms, 12 k-points) and 2.1 min (14 atoms, 36 k-points) on 4 vCPUs.", "r²SCAN+rVV10 relaxation in a fixed cell, 5 runs (cell with vacuum): from 43 s (28 atoms, 36 k-points, 5 steps) to 3.2 min (112 atoms, 4 k-points, 9 steps) on 16 vCPUs (AMD EPYC), summing to 9.1 min.", "r²SCAN+rVV10 single point with band energies, 3 runs (cell with vacuum): from 87 s (28 atoms, 28 k-points, bands at 32 k-points) to 4.7 min (112 atoms, 6 k-points, bands at 12 k-points) on 16 vCPUs (AMD EPYC), summing to 8.8 min.", "r²SCAN+rVV10 single point with band energies, 2 runs (14 atoms, bands at 1 k-point): 21 s (40 k-points) and 24 s (54 k-points) on 4 vCPUs (AMD EPYC).", "HSE06 single point with band energies (14 atoms, 40 k-points, bands at 2 k-points): 44 s on 32 vCPUs (Intel Xeon).", "HSE06 single point, 2 runs (cell with vacuum): 49 s (14 atoms, 16 k-points) and 5.2 min (56 atoms, 4 k-points) on 16 vCPUs (AMD EPYC).", "Together these used 12 vCPU-hours.", "These runs were for 4 cuts of its faces together."]}}